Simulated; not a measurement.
{"formula": "La3Au2As4", "space_group": "C2/m", "property": "orbital make-up of the electronic states", "method": {"name": "r²SCAN+rVV10, with Löwdin's projections of the states", "program": "our DFT code", "known_error": "In our tests on 61 crystals, our DFT code and VASP agreed within 0.05 eV on a centre and 1 point on a share nine times in ten, but another choice of orbitals often changes a share by 10 to 60% of itself, and typically moves a centre by 0.1 eV, or by 0.3 for an early metal's d and 0.7 for a metal's p."}, "notes": ["Our DFT code projects the states on free atoms' orbitals, made orthogonal by Löwdin's method, and our own script averages over energy, so counts and shares are approximate.", "A shell's centre is the mean energy of the middle 80% of its filled states, over all its element's atoms, and its marks are the means around their 10% and 90% points. Its count includes its share of the bonds, so a formally empty shell has one too.", "Energies are from the Fermi level, and states are counted down to −12 eV, or −17 for La 5d, As 4s and As 4p. A shell may have gaps between its marks, so its centre is a mean and needn't be a level. Weight in a distant band can pull a mark far out, and the centre too.", "Densities of states are of both spins, and are converged to about 5%, except beside narrow peaks and in dips. Those at the Fermi level are averaged over about 0.1 eV, so beside a steep edge they take in its tail.", "The rest of the states lies in shells that aren't named, such as most elements' outer s, or in no orbital, as between the atoms. Most metals' empty p shells aren't projected on, so their neighbours' counts and shares take in part of that weight.", "The d shell of La is wide enough to take in part of the neighbours' states, so its weight in the filled states and at the Fermi level can be too high.", "The f shell of La is empty in the free atom, so its count is mixed in from other states, and its weight in the filled states and at the Fermi level depends much on the projection.", "These states are calculated without spin–orbit coupling, which would split Au 5d."], "structure": {"cell": {"a": 14.033, "b": 4.197, "c": 8.887, "beta": 122.12}, "sites": [["La", "2a", 0, 0, 0], ["La", "4i", 0.3538, 0, 0.27], ["Au", "4i", 0.3385, 0, 0.6354], ["As", "4i", 0.0686, 0, 0.4089], ["As", "4i", 0.3239, 0, 0.9109]], "relaxed_in": "r²SCAN+rVV10", "starting_structure": "a calculated one from the Alexandria database"}, "values": {"filled_shells": {"La 5d": {"electrons_per_atom": 2.0, "centre_eV": null, "lower_mark_eV": null, "upper_mark_eV": -0.7}, "La 4f": {"electrons_per_atom": 0.2, "centre_eV": -1.47, "lower_mark_eV": -5.3, "upper_mark_eV": -0.3}, "Au 5d": {"electrons_per_atom": 9.6, "centre_eV": -4.52, "lower_mark_eV": -5.4, "upper_mark_eV": -2.6}, "As 4s": {"electrons_per_atom": 1.6, "centre_eV": -10.57, "lower_mark_eV": -11.4, "upper_mark_eV": -7.0}, "As 4p": {"electrons_per_atom": 3.8, "centre_eV": -2.44, "lower_mark_eV": -5.3, "upper_mark_eV": -0.7}}, "states_at_the_fermi_level_per_eV_per_atom": 0.3, "mean_states_per_eV_per_atom_in_ranges_from_the_fermi_level": {"−1.5 to 0 eV": 0.62, "−0.3 to 0 eV": 0.3, "0 to 0.3 eV": 0.27, "0 to 1.5 eV": 0.28}, "shares_at_the_fermi_level_percent": {"As 4p": 49, "La 5d": 24, "Au 5d": 10, "La 4f": 7, "As 4s": 2, "the rest": 8}, "states_at_the_fermi_level_per_eV_per_atom_of_its_element": {"La 5d": 0.22, "La 4f": 0.062, "Au 5d": 0.13, "As 4s": 0.011, "As 4p": 0.32}}, "ground_state": {"method": "r²SCAN+rVV10", "program": "our DFT code", "energy_above_hull_meV_per_atom": 74, "magnetic_order": "none"}, "notes_on_the_results": {"notes": ["Part of La 5d lies far down, among the s bands, which pull its lower mark down to −9.1 eV, and can pull its centre too, which comes out at −2.81 eV, so neither is given as a value.", "Within 1.5 eV of the Fermi level the density of states, per eV and atom and averaged over about 0.1 eV, is highest (0.98) at −1.40 eV. It stays above half of that from −2.83 to −0.38 eV, which reaches beyond those 1.5 eV. Within 1.5 eV of the Fermi level it is lowest (0.12) at +0.80 eV."]}, "run_times": {"this_property": ["Our DFT code, r²SCAN+rVV10 single point with density of states (9 atoms, 9×9×9 k-mesh, 17×17×17 k-mesh for the density of states): 1.9 min on 16 vCPUs (AMD EPYC)."]}}